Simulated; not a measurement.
{"formula": "In2MoO6", "space_group": "P4_2/mnm", "property": "point defect", "of": {"defect": "interstitial H"}, "method": {"name": "HSE06 supercell at one k-point, with the atoms held where r²SCAN left them after a search in PBEsol, and corrected for its size", "program": "VASP 6.6.1, with our DFT code for the band gap and the permittivities, and pydefect 0.10.1 for the correction"}, "notes": ["Charges from +1 to −1 were calculated, in a supercell of 72 atoms whose images lie 9.6 Å apart. There, at one mean-value k-point, away from Γ, VASP relaxed eleven defect structures with PBEsol, and then, with r²SCAN, the best at each charge that the defect held. A relaxation stops, often at its first step in the second functional, once it is predicted to gain under 4 meV more in the first or 8 meV in the second, and that gain is counted. One that runs out of steps may have up to 50 meV left. The size correction (after Kumagai and Oba) uses a static permittivity of 38 to 40 by axis.", "Only its likeliest places were calculated, so a lower one may have been missed. Only the nearest neighbours are listed, so longer bonds may be left out.", "The remaining notes are on the crystal's structure and ground state.", "The gap in r²SCAN is typically 20 to 30% too narrow, by our tests."], "values": {"host_band_gap_eV": 2.32, "stable_charges": [1, 0], "further_charges_may_be_stable": true, "transition_levels": [{"charges": "+1/0", "above_valence_band_eV": 2.23, "below_conduction_band_eV": 0.09}]}, "structure": {"cell": {"a": 4.815, "c": 9.549}, "sites": [["In", "4e", 0, 0, 0.3354], ["Mo", "2a", 0, 0, 0], ["O", "4f", 0.2827, 0.2827, 0], ["O", "8j", 0.3118, 0.3118, 0.3505]], "relaxed_in": "r²SCAN", "starting_structure": "a calculated one from the Alexandria database"}, "ground_state": {"method": "r²SCAN", "program": "our DFT code", "energy_above_hull_meV_per_atom": 79, "magnetic_order": "none"}, "notes_on_the_results": {"notes": ["VASP then ran HSE06 on two of the defect's structures and on the perfect cell, with the atoms held. Those are the states that were stable in r²SCAN or might become so, and the hybrid hasn't tested any other charge. The valence-band top is the perfect cell's highest level, moved by r²SCAN's step from its k-point to the true top, and the gap of 2.3 eV is HSE06's by our DFT code.", "As the Fermi level rises through the gap, the defect's charge goes from +1 to 0. (+1/0) lies 2.23 eV above the valence-band top and 0.09 eV below the conduction-band bottom. No negative state was found to be stable in the gap (but no starting structure put a second electron into the first one's distortion).", "Counting from the valence-band top, the study from r²SCAN's energies, in the same gap, has (+1/0) at 2.14 eV. That study's energy at a charge of 0 isn't plain r²SCAN's, whose self-interaction tends to spread a carrier. The trapped electron's energy is taken from its orbital, as calculated in the same structure without that carrier.", "At a charge of +1, it has 1 O at 1.00 Å. At a charge of 0, with one unpaired electron and 80% of the atoms' spin on one Mo, it has 1 O at 0.98 Å."], "on_the_method": {"known_error": "This sort of defect wasn't checked systematically, but donors' levels deeper than 0.1 eV were 0.3 eV from measured ones on average, and anion vacancies' 0.5 eV."}}, "run_times": {"this_property": ["Our DFT code, r²SCAN single point (18 atoms, 75 k-points): 8 s on 4 vCPUs (Intel Xeon 6975P-C).", "Our DFT code, HSE06 single point (18 atoms, 64 k-points): 39 s on 16 vCPUs (AMD EPYC).", "Our DFT code, r²SCAN single point with band energies (18 atoms, 108 k-points, bands at 4 k-points): 12 s on 4 vCPUs (AMD EPYC).", "Our DFT code, r²SCAN DFPT Γ-point phonons, permittivity and Born charges with their ground state (18 atoms, 100 k-points, further k-points of its own for the field's response): 76 s on 16 vCPUs (AMD EPYC).", "pydefect, finite-size charge corrections, 19 runs: 2 to 4 s each on 4 vCPUs, summing to 46 s.", "Its runs, timed or not, include those on the perfect crystal, and the semilocal search for the defect's structures."]}}